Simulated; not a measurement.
{"formula": "NaBiO3", "space_group": "R-3", "property": "the gap in a hybrid made for molecules, with unscreened exchange at long range", "method": {"name": "a long-range corrected hybrid, starting from the crystal as relaxed in r²SCAN", "program": "dft", "settings": {"hybrid": "LC-wPBE"}, "run_in": "LC-ωPBE", "as_run": ["The DFT code calculated the crystal as relaxed in r²SCAN, with no atom moved, in LC-ωPBE, which has no exact exchange at short range and 100% at long range, on PBE."], "in_general": "CAM-B3LYP (Yanai et al., 2004) and LC-ωPBE (Vydrov and Scuseria, 2006) lack a crystal's screening. Spin–orbit coupling and zero-point motion are left out. Allowing for those, in our tests CAM-B3LYP's gaps were 1 to 3 eV too wide in semiconductors and main-group oxides, and LC-ωPBE's 4 to 5, reaching 5 and 7 with partly filled d shells. CAM-B3LYP was within about 1 eV in alkali halides and alkaline-earth fluorides. The DFT code gives the levels and the moments. Our own scripts find the band edges, taking levels between the k-mesh's points from a like hybrid of shorter range."}, "notes": ["The DFT code calculated the crystal as relaxed in r²SCAN, with no atom moved, in LC-ωPBE, which has no exact exchange at short range and 100% at long range, on PBE."], "structure": {"cell": {"a": 5.586, "c": 15.893}, "sites": [["Na", "6c", 0, 0, 0.1388], ["Bi", "6c", 0, 0, 0.3433], ["O", "18f", 0.0169, 0.3869, 0.9254]], "relaxed_in": "r²SCAN", "starting_structure": "a measured one from the Crystallography Open Database"}, "values": {"band_gap_by_LC-ωPBE_in_eV": 7.67}, "notes_on_the_results": {"notes": ["Band gap (LC-ωPBE): 7.67 eV, indirect, from a point near k = (0.25, 0.25, 0) to Γ. The least direct gap is 7.78 eV, at Γ. r²SCAN's own gap is 1.72 eV, from a point near k = (0.55, −0.37, 0.37) to Γ, and its least direct gap is 1.85 eV. Here k is in the reciprocal axes of the conventional cell."]}, "run_times": {"this_calculation": ["LC-ωPBE single point (10 atoms, 4×4×4 k-mesh): 21 s on 16 vCPUs (AMD EPYC).", "The DFT code, double-range-separated hybrid single point with band energies (10 atoms, 4×4×4 k-mesh, bands at 2 k-points): 24 s on 16 vCPUs (Intel Xeon).", "Together these used 12 vCPU-minutes."]}}